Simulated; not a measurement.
{"material": "amorphous Ga₄₅Sn₃₅Zn₂₀ oxide", "nominal_atomic_percent": {"Ga": 17.48, "O": 61.17, "Sn": 13.59, "Zn": 7.77}, "how_its_cells_were_made": "The learned potential PET-MAD-S 1.6 cooled 6 melts of about 103 atoms (starting temperature 3300 to 3600 K) at 72 to 79 K/ps, with its pressure corrected to DFT's, to 45% of their starting temperature, and then to 300 K in a few ps. VASP, in r²SCAN+rVV10 without spin, then relaxed each glass's atoms and volume at 0 K. Springs kept the hot anions from pairing. So fast a quench leaves more disorder than a real glass has, and the composition may really crystallise or unmix.", "cell": "Number 1 of 6. One cell's values scatter about the glass's.", "atoms_in_the_cell": {"Ga": 18, "O": 63, "Sn": 14, "Zn": 8}, "structure": {"method": "A learned potential's quench, last relaxed in r²SCAN+rVV10 by our DFT code.", "cubic_cell_side_angstrom": 10.666, "positions_angstrom": {"Ga": [[5.35, 0.73, 8.86], [8.3, 3.13, 0.64], [4.71, 8.69, 8.08], [3.64, 5.82, 8.66], [9.43, 0.09, 3.55], [8.21, 5.91, 7.68], [9.71, 5.54, 1.2], [3.61, 0.3, 0.58], [4.17, 7.9, 0.61], [8.73, 8.82, 5.98], [0.44, 1.78, 6.39], [6.04, 3.54, 8.64], [2.97, 0.31, 5.29], [9.07, 8.07, 2.5], [2.39, 9.31, 2.66], [10.59, 3.74, 8.28], [3.2, 2.25, 2.57], [5.42, 3.49, 1.37]], "O": [[1.22, 4.21, 3.86], [3.59, 10.1, 8.48], [0.9, 3.12, 9.68], [9.68, 9.02, 4.37], [8.83, 7.24, 0.71], [6.79, 5.06, 2.03], [3.13, 4.54, 9.84], [1.54, 8.66, 7.06], [8.49, 10.55, 6.84], [4.04, 2.22, 0.74], [9.58, 6.26, 3.02], [8.55, 4.77, 10.52], [2.86, 0.43, 2.29], [4.46, 7.64, 6.61], [10.5, 1.42, 4.73], [3.08, 6.53, 1.19], [5.13, 2.39, 3.15], [5.86, 4.39, 10.37], [6.02, 10.14, 2.46], [6.88, 2.26, 1.29], [2.38, 6.64, 4.44], [7.57, 4.14, 7.7], [0.18, 6.34, 5.75], [6.95, 8.92, 5.4], [3.01, 2.04, 4.6], [3.78, 4.28, 2.3], [8.06, 9.82, 9.8], [6.13, 2.07, 6.16], [8.82, 3.89, 4.46], [1.06, 3.51, 6.75], [4.77, 10.36, 5.08], [0.53, 8.14, 9.44], [7.4, 7.54, 3.18], [5.28, 6.68, 4.21], [6.95, 1.75, 8.89], [1.57, 2.86, 1.63], [4.21, 7.43, 9.38], [9.99, 5.46, 8.23], [5.98, 10.02, 7.77], [9.63, 3.74, 1.81], [2.17, 9.55, 4.51], [5.29, 10.51, 10.52], [2.19, 5.93, 7.51], [4.05, 8.35, 2.68], [6.05, 7.85, 0.69], [0.7, 5.77, 0.56], [7.4, 6.88, 9.03], [9.63, 2.27, 7.5], [3.78, 4.6, 5.6], [10.35, 1.2, 2.27], [5.14, 5.12, 7.84], [0.77, 8.35, 2.34], [4.53, 2.34, 8.45], [7.52, 6.33, 5.93], [9.26, 7.87, 7.44], [8.69, 9.79, 1.94], [2.13, 0.82, 10.15], [1.84, 0.68, 6.83], [6.29, 4.36, 4.93], [10.6, 0.18, 9.14], [9.21, 1.84, 10.4], [2.82, 9.17, 0.56], [7.84, 0.79, 4.32]], "Sn": [[10.41, 2.99, 3.46], [1.77, 5.03, 5.59], [4.78, 3.0, 5.0], [8.71, 0.78, 8.69], [7.68, 5.57, 3.84], [0.49, 7.06, 7.65], [5.73, 8.62, 3.78], [5.45, 5.94, 6.05], [1.62, 10.03, 8.53], [0.44, 1.62, 0.34], [7.01, 6.07, 0.17], [6.97, 9.71, 0.77], [2.29, 4.67, 0.94], [6.61, 0.14, 5.95]], "Zn": [[3.73, 6.22, 3.09], [9.04, 8.16, 9.52], [2.92, 2.64, 9.43], [0.5, 7.27, 4.03], [1.24, 7.69, 0.55], [6.67, 1.27, 2.92], [7.85, 3.26, 6.01], [2.81, 8.1, 5.65]]}}, "density": {"method": "The volume that VASP's r²SCAN+rVV10 gave after the learned potential's quench.", "known_error": "It was 4% from the measured density (root mean square) in 45 oxide glasses and dense films.", "g_per_cm3": 6.09}, "thermal_conductivity": {"method": "Calculated by the harmonic theory of Allen and Feldman, in r²SCAN+rVV10 without spin, by our plane-wave PAW DFT code. That relaxed the cell's atoms again at its volume, to 0.003 eV/Å, and found its force constants by perturbation theory, at 500 eV and Γ. They were interpolated to 4×4×4 wavevectors, with the long-ranged forces of the Born charges. A mode's diffusivity sums its couplings to the others by the heat flux, and we gave that sum's delta function a Gaussian's standard deviation of 1 meV, which is four spacings of the lower half of the modes. The modes have Bose–Einstein statistics, and the structure is frozen at every temperature. Anharmonicity, the long free paths of sound waves, any electrons' heat and a film's interfaces are left out.", "known_error": "It usually reads low, and it failed its check on films. For about 55 bulk oxide glasses at room temperature, it gave a median 0.8 of the measured value, and 0.65 to 1.1 for eight in ten. About a quarter of those were measured as diffusivities, which we multiplied by our own heat capacities. For 19 oxide and nitride films the median was 0.8 too, but that range was 0.5 to 1.6, and it predicted the changes between one laboratory's films no better than assuming none. In–Zn and In–Ga–Zn oxides read 0.45 to 0.75, and no oxide of Hf or Zr could be checked. Other temperatures are nearly unchecked, and the cold values can be much lower still, as Si₃N₄'s was at 100 K.", "at_300_k_w_per_m_k": 0.876, "along_x_y_and_z_at_300_k_w_per_m_k": [0.84, 0.95, 0.838], "by_temperature_w_per_m_k": {"100 K": 0.474, "150 K": 0.638, "200 K": 0.748, "250 K": 0.823, "300 K": 0.876, "400 K": 0.941, "500 K": 0.976, "600 K": 0.997}}, "dielectric_response": {"method": "Perturbation theory in r²SCAN+rVV10 by our DFT code, on a shifted 2×2×2 mesh, with the ions' part from the harmonic modes at Γ. One soft mode can dominate that part in a cell.", "known_error": "These weren't themselves checked against measurements. In 356 oxide cells both constants were a median 2% above those of a method in VASP, whose static constant erred by about 25% against measured oxides. That one was 1.6 to 1.8 times too high for five of nine films with much La or Zr, and only 0.4 to 0.6 of the four highest measured constants, those of Nb₂O₅, SrTa₂O₆, LaLuO₃ and a bismuth borate.", "electronic_dielectric_constant": 4.11, "static_dielectric_constant": 13.9, "mean_born_charges_e": {"Ga": 3.06, "O": -2.06, "Sn": 4.07, "Zn": 2.19}}, "run_times": ["r²SCAN+rVV10 relaxation, perturbation theory with a field and Allen–Feldman sums in our DFT code (103 atoms): 623 s on 16 vCPUs (AMD EPYC)."]}